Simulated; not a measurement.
{"formula": "W2CoB2", "space_group": "Immm", "property": "shifts of the vibrations at Γ with pressure", "method": {"name": "harmonic modes at Γ, from force constants by perturbation theory in r²SCAN, in cells with 2% less and more volume, with the shape and atoms relaxed", "program": "The DFT code, with our own scripts for the modes and their slopes", "known_error": "In our only test on a metal, Sb, the slope was nearly twice the measured one, while in 14 insulators without moments, half of 62 measured slopes, all under 10 cm⁻¹ per GPa, were met within 0.4."}, "notes": ["A Grüneisen parameter is −d ln ν/d ln V, and a slope is that times the frequency over the bulk modulus, both at zero pressure and 0 K.", "In our tests, two codes' Grüneisen parameters differed by up to 0.15 for lines above 170 cm⁻¹, and mostly by up to 0.4 for those from 90 to 150, and none under 90 was compared. For a line near 90 cm⁻¹ that pressure softens fast, they were −5.9 and −4.4.", "In our tests on 20 non-magnetic metals in r²SCAN, 1.5 times the k-points along each axis changed the highest line's Grüneisen parameter by 3% or less in 18, and by 10 and 14% in the other two.", "The k-points can move a metal's low modes far: in our tests a denser mesh raised one by half in one metal, and made a large imaginary one real in another.", "The values leave out spin–orbit coupling."], "caution": "Some of these results are doubtful; see the notes after them.", "values": {"highest_mode_slope_cm-1_per_GPa": 2.9, "highest_mode_gruneisen_parameter": 1.58, "least_gruneisen_parameter_of_modes_from_50_cm-1": 1.54, "modes": [{"frequency_cm-1": 169, "symmetry": "B2g", "allowed_in": "Raman", "gruneisen_parameter": 2.0, "slope_cm-1_per_GPa": 1.0, "kinetic_energy_and_motion": "W 100%"}, {"frequency_cm-1": 174, "symmetry": "B3g", "allowed_in": "Raman", "gruneisen_parameter": 2.29, "slope_cm-1_per_GPa": 1.1, "kinetic_energy_and_motion": "W 99%"}, {"frequency_cm-1": 203, "symmetry": "Ag", "allowed_in": "Raman", "gruneisen_parameter": 1.54, "slope_cm-1_per_GPa": 0.9, "kinetic_energy_and_motion": "W 100%"}, {"frequency_cm-1": 225, "symmetry": "B3u", "allowed_in": "infrared", "gruneisen_parameter": 2.22, "slope_cm-1_per_GPa": 1.4, "kinetic_energy_and_motion": "Co 81%, W 16%"}, {"frequency_cm-1": 271, "symmetry": "B1u", "allowed_in": "infrared", "gruneisen_parameter": 1.97, "slope_cm-1_per_GPa": 1.5, "kinetic_energy_and_motion": "Co 86%"}, {"frequency_cm-1": 275, "symmetry": "B2u", "allowed_in": "infrared", "gruneisen_parameter": 1.73, "slope_cm-1_per_GPa": 1.3, "kinetic_energy_and_motion": "Co 77%, W 17%"}, {"frequency_cm-1": 465, "symmetry": "B2u", "allowed_in": "infrared", "gruneisen_parameter": 2.0, "slope_cm-1_per_GPa": 2.6, "kinetic_energy_and_motion": "B 89%"}, {"frequency_cm-1": 510, "symmetry": "B1u", "allowed_in": "infrared", "gruneisen_parameter": 1.85, "slope_cm-1_per_GPa": 2.6, "kinetic_energy_and_motion": "B 95%"}, {"frequency_cm-1": 515, "symmetry": "B3g", "allowed_in": "Raman", "gruneisen_parameter": 1.86, "slope_cm-1_per_GPa": 2.7, "kinetic_energy_and_motion": "B 99%"}, {"frequency_cm-1": 623, "symmetry": "Ag", "allowed_in": "Raman", "gruneisen_parameter": 1.54, "slope_cm-1_per_GPa": 2.7, "kinetic_energy_and_motion": "B 100%; stretches B–B"}, {"frequency_cm-1": 638, "symmetry": "B3u", "allowed_in": "infrared", "gruneisen_parameter": 1.7, "slope_cm-1_per_GPa": 3.0, "kinetic_energy_and_motion": "B 93%"}, {"frequency_cm-1": 652, "symmetry": "B1g", "allowed_in": "Raman", "gruneisen_parameter": 1.58, "slope_cm-1_per_GPa": 2.9, "kinetic_energy_and_motion": "B 100%"}], "bulk_modulus_GPa": 358, "percent_change_of_axes_for_1_percent_of_volume": {"a": 0.32, "b": 0.34, "c": 0.34}}, "structure": {"cell": {"a": 3.167, "b": 4.54, "c": 7.067}, "sites": [["W", "4i", 0, 0, 0.2988], ["Co", "2b", 0, 0.5, 0.5], ["B", "4g", 0, 0.2931, 0]], "relaxed_in": "r²SCAN", "starting_structure": "a measured one from the Crystallography Open Database"}, "ground_state": {"method": "r²SCAN", "program": "dft", "energy_above_hull_meV_per_atom": 0, "magnetic_order": "none"}, "notes_on_the_results": {"notes": ["If it's really a metal, free electrons largely hide the infrared lines.", "A separate calculation of its harmonic spectrum, by frozen waves, found no imaginary mode at its own wavevectors."]}, "run_times": {"this_property": ["r²SCAN relaxation in a fixed cell, 6 runs (5 atoms, 1,728 k-points): from 6 s (1 step) to 11 s (4 steps) on 16 vCPUs (AMD EPYC), summing to 56 s.", "r²SCAN DFPT Γ-point phonons with their ground state, 3 runs (5 atoms, 1,728 k-points): 2.4 to 4.1 min each on 16 vCPUs (AMD EPYC), summing to 9.8 min.", "Together these used 2.9 vCPU-hours."]}}